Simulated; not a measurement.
{"formula": "BaPdN", "space_group": "P4_2/mmc", "property": "band gap", "method": {"name": "HSE06, without phonons or spin–orbit coupling", "program": "dft", "known_error": "In our tests HSE06 closed several narrow gaps, of up to 0.3 eV, and an optical one of 0.75 eV. A zero can also be false where the real crystal has a lower symmetry."}, "notes": ["The calculation keeps the crystal's symmetry, so it could miss a gap that needs orbitals or charges to order, or atoms to pair."], "values": {"band_gap_eV": 0.0}, "structure": {"cell": {"a": 3.917, "c": 8.208}, "sites": [["Ba", "2e", 0, 0, 0.25], ["Pd", "2b", 0.5, 0.5, 0], ["N", "2c", 0, 0.5, 0]], "relaxed_in": "r²SCAN", "starting_structure": "a calculated one from the Alexandria database"}, "ground_state": {"method": "r²SCAN", "program": "dft", "energy_above_hull_meV_per_atom": 125, "band_gap_eV": 0.0, "magnetic_order": "none"}, "run_times": {"this_property": ["HSE06 single point with band energies (6 atoms, 128 k-points, bands at 3 k-points): 14 s on 16 vCPUs (AMD EPYC).", "HSE06 single point (6 atoms, 128 k-points): 11 s on 16 vCPUs (AMD EPYC).", "Together these used 6.7 vCPU-minutes."]}}